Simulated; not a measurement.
{"formula": "Rb2PbCl6", "space_group": "Fm-3m", "property": "Seebeck coefficient against doping and temperature", "of": {"carriers": "electrons"}, "method": {"name": "Boltzmann equation at a constant relaxation time, on r²SCAN's bands with spin–orbit coupling and without rVV10", "program": "The DFT code and BoltzTraP2 26.3.1", "known_error": "In our only tests with gaps over 1 eV in r²SCAN, on three oxides and TiCoSb, whose gaps reach 2.2 eV, it fell short of all 14 measured coefficients, typically by a third."}, "notes": ["BoltzTraP2 interpolated the bands from 55 k-points that symmetry leaves distinct, and misses further points near the edges by about 1 meV.", "Each mass is that of one parabolic band with as many electrons and the same conductivity or Seebeck coefficient.", "While one sign of carrier conducts, the coefficient depends on how the relaxation time changes with energy, and not on its length. The second set of values has scattering in proportion to the density of states, which in doped crystals missed measurements by more, nearly always falling short, and sometimes had the wrong sign.", "The highest power factor is sought among the dopings of 10¹⁷ to 10²¹ per cm³ that give the coefficient the carriers' own sign, and leave the Fermi level within 0.5 eV of the gap.", "Doping only moves the Fermi level in the static crystal's bands, which is crude at 10²¹ per cm³. Phonon drag and polarons are left out, and whether the crystal can be so doped or so heated isn't calculated.", "The remaining notes are on the crystal's structure and ground state.", "The gap of a halide in r²SCAN+rVV10 is typically 25 to 35% too narrow, by our tests."], "caution": "Some of these results are doubtful; see the notes after them.", "values": {"net_doping_per_cm3": [1e+18, 1e+19, 1e+20, 1e+21], "seebeck_coefficient_microvolt_per_K": {"300 K": [-379, -191, -59, null], "600 K": [-471, -277, -111, null], "900 K": [-528, -332, -153, null]}, "seebeck_coefficient_with_scattering_by_density_of_states_microvolt_per_K": {"300 K": [-325, -145, -30, null], "600 K": [-415, -222, -65, null], "900 K": [-467, -271, -96, null]}, "conductivity_over_relaxation_time_1e18_per_ohm_m_s": {"300 K": [0.065, 0.64, 5.6, null], "600 K": [0.06, 0.6, 5.4, null], "900 K": [0.055, 0.55, 5.0, null]}, "undoped_seebeck_coefficient_microvolt_per_K": {"900 K": -606}, "undoped_seebeck_coefficient_with_scattering_by_density_of_states_microvolt_per_K": {"900 K": -799}, "undoped_conductivity_over_relaxation_time_1e18_per_ohm_m_s": {"900 K": 0.0013}, "undoped_carriers_of_each_sign_per_cm3": {"900 K": 2e+16}, "fermi_level_above_the_conduction_band_bottom_eV": {"300 K": [-0.05, 0.02, 0.17, null], "600 K": [-0.16, -0.03, 0.16, null], "900 K": [-0.29, -0.1, 0.13, null]}, "conductivity_mass_in_electron_masses": {"300 K": [0.43, 0.44, 0.5, null], "600 K": [0.47, 0.47, 0.53, null], "900 K": [0.51, 0.51, 0.56, null]}, "seebeck_mass_in_electron_masses": {"300 K": [0.41, 0.41, 0.43, null], "600 K": [0.42, 0.42, 0.44, null], "900 K": [0.43, 0.44, 0.45, null]}, "highest_power_factor_over_relaxation_time_1e10_W_per_m_K2_s": {"300 K": 2.5, "600 K": 6.8, "900 K": 12}, "doping_at_that_power_factor_per_cm3": {"300 K": 2e+19, "600 K": 6e+19, "900 K": 1e+20}, "seebeck_coefficient_at_that_power_factor_microvolt_per_K": {"300 K": -134, "600 K": -139, "900 K": -143}, "gap_of_these_bands_eV": 1.48}, "structure": {"cell": {"a": 10.131}, "sites": [["Rb", "8c", 0.25, 0.25, 0.25], ["Pb", "4a", 0, 0, 0], ["Cl", "24e", 0.2499, 0, 0]], "relaxed_in": "r²SCAN+rVV10", "starting_structure": "a measured one from the Crystallography Open Database"}, "ground_state": {"method": "r²SCAN+rVV10", "program": "dft", "energy_above_hull_meV_per_atom": 0, "magnetic_order": "none"}, "notes_on_the_results": {"notes": ["The bands have a gap of 1.48 eV, against a gap of 1.48 eV without spin–orbit coupling.", "Within 0.3 eV of their bottom, the conduction bands have minima at Γ (one valley).", "The undoped values hang on the gap, and the coefficient above all on the assumption that electrons and holes have the same relaxation time. At 900 K they hold only for a perfect crystal, since a real one's defects can outnumber so few carriers. At 900 K the coefficient can be tens of μV/K off, since the sums count no state over 18 kT from the Fermi level. At 300 and 600 K the gap is too wide for the sums to give them.", "A null Seebeck coefficient at one doping is where the Fermi level would lie over 0.5 eV beyond the gap, which wasn't calculated."]}, "run_times": {"this_property": ["r²SCAN single point, 2 runs (9 atoms): 3 s (4×4×4 k-mesh) and 4 s (6×6×6 k-mesh) on 4 vCPUs (AMD EPYC).", "r²SCAN single point with band energies, 2 runs (9 atoms, 4×4×4 k-mesh): 4 s (bands at 20 k-points) and 7 s (bands at 2 k-points) on 4 vCPUs (AMD EPYC).", "r²SCAN+SOC single point with band energies, 2 runs (9 atoms, 4×4×4 k-mesh): 8 s (bands at 16 k-points) and 13 s (bands at 60 k-points) on 16 vCPUs (AMD EPYC).", "r²SCAN+SOC single point with band energies (9 atoms, 4×4×4 k-mesh, bands at 7 k-points): 11 s on 4 vCPUs (AMD EPYC).", "BoltzTraP2, band interpolation and Boltzmann transport (9 atoms, 12 bands, 55 irreducible k-points): 6 s on 4 vCPUs (AMD EPYC).", "BoltzTraP2, band interpolation and search for valleys (9 atoms, 12 bands, 55 irreducible k-points): 2 s on 4 vCPUs (AMD EPYC).", "Together these used 8.1 vCPU-minutes."]}}